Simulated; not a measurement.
{"formula": "Mg3Zn3Ga", "space_group": "C2/m", "property": "relaxed structure and formation energy", "method": {"name": "r²SCAN", "program": "dft", "known_error": "On alloys and other crystals with few anions or none in our tests, it missed measured formation enthalpies by 0.05 eV per atom and volumes by 1.5% on average. Its competing phases and elements may have used any of our builds. Put on one zero, their energies agreed within 0.13 meV per atom in nine of ten, but about one magnetic run in fifty ended in another state."}, "notes": ["A learned potential took the relaxation's first steps, and DFT finished it. No distortion of lower symmetry was looked for, except any that an order of spins or orbitals brings, so the crystal may be unstable against one.", "The hull is built from a list of measured and predicted phases of these elements, in the same method. Most of those were relaxed by a learned potential and then loosely by DFT, which in a few left the potential's cell as it was.", "The states at the Fermi level are averaged over about 0.1 eV.", "A label such as Mg1 counts that element's sites, in the structure's order.", "The formation energy is relative to hcp Mg, hcp Zn and α-Ga.", "Our list of phases has no other structure of this formula, so none was compared."], "structure": {"cell": {"a": 10.227, "b": 3.276, "c": 15.296, "beta": 105.43}, "sites": [["Mg", "4i", 0.0175, 0, 0.1366], ["Mg", "4i", 0.1309, 0, 0.4274], ["Mg", "4i", 0.2465, 0, 0.7154], ["Zn", "4i", 0.3646, 0, 0.985], ["Zn", "4i", 0.4036, 0, 0.4276], ["Zn", "4i", 0.4818, 0, 0.2816], ["Ga", "4i", 0.2876, 0, 0.1352]], "relaxed_in": "r²SCAN", "before_relaxation": {"source": "a calculated one from the Alexandria database", "space_group": "C2/m", "cell": {"a": 10.382, "b": 3.303, "c": 15.447, "beta": 105.2}, "sites": [["Mg", "4i", 0.0189, 0, 0.1365], ["Mg", "4i", 0.1321, 0, 0.4271], ["Mg", "4i", 0.2467, 0, 0.7162], ["Zn", "4i", 0.3661, 0, 0.9855], ["Zn", "4i", 0.4019, 0, 0.4272], ["Zn", "4i", 0.485, 0, 0.2814], ["Ga", "4i", 0.288, 0, 0.1352]]}}, "values": {"formation_energy_eV_per_atom": -0.09, "energy_above_hull_meV_per_atom": 73, "cohesive_energy_eV_per_atom": 1.86, "band_gap_eV": 0.0, "states_at_fermi_level_per_eV_per_atom": 0.29, "unenhanced_sommerfeld_coefficient_mJ_per_K2_per_mol_of_atoms": 0.69, "density_g_per_cm3": 4.55, "volume_Å3_per_atom": 17.64, "magnetic_order": "none", "dimensions_of_bonding": 3, "is_polar": false, "nearest_neighbours_Å": {"Zn–Zn": 2.54, "Zn–Ga": 2.57, "Mg–Ga": 2.77, "Mg–Zn": 2.77}, "neighbours": {"Mg1": "3 Ga (1 at 2.77 and 2 at 2.86 Å), 6 Zn (2 at 2.86, 2 at 2.93 and 2 at 2.96 Å) and 4 Mg at 3.28 Å", "Mg2": "7 Zn at 2.79 to 2.86 Å and 6 Mg (2 at 3.24, 2 at 3.27 and 2 at 3.28 Å)", "Mg3": "5 Zn (1 at 2.77, 2 at 2.84 and 2 at 2.86 Å), 2 Ga at 2.91 Å and 6 Mg (2 at 3.24 and 4 at 3.28 Å)", "Zn1": "3 Ga (1 at 2.62 and 2 at 2.64 Å), 5 Zn (1 at 2.68, 2 at 2.99 and 2 at 3.28 Å) and 4 Mg (2 at 2.93 and 2 at 2.96 Å) [distorted anticuboctahedron]", "Zn2": "4 Zn (1 at 2.54, 1 at 2.57 and 2 at 3.28 Å) and 7 Mg (1 at 2.79, 4 at 2.84 and 2 at 2.85 Å)", "Zn3": "3 Zn (1 at 2.57 and 2 at 3.28 Å), 1 Ga at 2.57 Å and 7 Mg (1 at 2.77 and 6 at 2.86 Å)", "Ga": "4 Zn (1 at 2.57, 1 at 2.62 and 2 at 2.64 Å), 5 Mg (1 at 2.77, 2 at 2.86 and 2 at 2.91 Å) and 2 Ga at 3.28 Å"}, "lowest_mixture_of_other_formulas": [{"formula": "MgZn2", "space_group": "P6_3/mmc", "share_of_atoms": 0.643, "formation_energy_eV_per_atom": -0.165, "structure_is_from": "the Materials Project"}, {"formula": "Mg2Ga", "space_group": "P-62c", "share_of_atoms": 0.214, "formation_energy_eV_per_atom": -0.154, "structure_is_from": "the Materials Project"}, {"formula": "MgGa", "space_group": "Cmcm", "share_of_atoms": 0.143, "formation_energy_eV_per_atom": -0.173, "structure_is_by_analogy": true}], "energy_above_that_mixture_meV_per_atom": 73}, "notes_on_the_results": {"notes": ["No lower state came from starting with parallel spins."]}, "run_times": {"relaxation_and_ground_state": ["The learned potential PET-MAD, first guess at the structure, which DFT may not use (14 atoms): 10 s on 4 vCPUs (Intel Xeon).", "r²SCAN single point, 2 runs (14 atoms): 14 s (144 k-points, light settings) and 31 s (40 k-points, spin-polarised) on 4 vCPUs (Intel Xeon).", "r²SCAN single point, 3 runs (14 atoms): from 13 s (144 k-points, spin-polarised, light settings) to 21 s (405 k-points) on 16 vCPUs (Intel Xeon), summing to 52 s.", "r²SCAN relaxation, 2 runs (14 atoms, 6 steps): 9 s (144 k-points) and 39 s (405 k-points) on 16 vCPUs.", "r²SCAN single point with band energies (14 atoms, 216 k-points, bands at 264 k-points): 13 s on 16 vCPUs (AMD EPYC).", "Together these used 34 vCPU-minutes."]}}